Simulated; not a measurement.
{"formula": "Rb2PtH6", "space_group": "Fm-3m", "property": "electronic permittivity and Born charges", "method": {"name": "HSE06 perturbation theory, with the ions held, on the structure from r²SCAN", "program": "dft", "known_error": "In our tests of HSE06 on 19 crystals without moments, the electronic permittivity was typically 2% from the measured one, and at worst 35% too low."}, "notes": ["The indices and the reflectance, at normal incidence, hold well below the gap and above the vibrations, and the polarisability is by Clausius and Mossotti's relation.", "Tensors have x along a and y in the plane of a and b, and a Born tensor is that of the atom at its site's listed position, with a row for each direction of the field.", "The structure's stability wasn't tested in HSE06.", "The values leave out spin–orbit coupling.", "The remaining notes are on the crystal's structure and ground state.", "The gap in r²SCAN is typically 20 to 30% too narrow, by our tests.", "With spin–orbit coupling a gap in r²SCAN is usually too narrow, so it needn't be nearer the real one than the gap without."], "values": {"electronic_permittivity": 2.59, "refractive_index": 1.61, "principal_refractive_indices": [1.608, 1.608, 1.608], "birefringence": 0.0, "reflectance_below_the_gap": 0.054, "electronic_polarisability_Å3_per_formula_unit": 12.7, "electronic_permittivity_tensor": [[2.59, 0, 0], [0, 2.59, 0], [0, 0, 2.59]], "born_charges_e": [{"site": "Rb", "mean": 1.11}, {"site": "Pt", "mean": -0.4}, {"site": "H", "mean": -0.31, "tensor": [[-1.02, 0, 0], [0, 0.05, 0], [0, 0, 0.05]]}]}, "structure": {"cell": {"a": 8.505}, "sites": [["Rb", "8c", 0.25, 0.25, 0.25], ["Pt", "4a", 0, 0, 0], ["H", "24e", 0.193, 0, 0]], "relaxed_in": "r²SCAN", "starting_structure": "a calculated one from the Materials Project"}, "ground_state": {"method": "r²SCAN", "program": "dft", "energy_above_hull_meV_per_atom": 0, "magnetic_order": "none"}, "run_times": {"this_property": ["HSE06 single point (9 atoms, 16 k-points): 4 s on 16 vCPUs (AMD EPYC).", "HSE06 DFPT permittivity and Born charges with their ground state (9 atoms, 16 k-points, further k-points of its own for the field's response): 15 s on 16 vCPUs (Intel Xeon).", "Together these used 5.1 vCPU-minutes."]}}